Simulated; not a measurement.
{"material": "amorphous Al₀.₇La₀.₃O₁.₅ on Si", "family": "amorphous insulators on silicon, germanium and other cubic channels", "design": {"channel": "Si", "host": "Al", "guest": "La", "share": 0.3, "nitrogen": 0}, "what": "one periodic stack of amorphous Al₀.₇La₀.₃O₁.₅ and Si(001), with two interfaces", "formula": "Al35La15O91Si88", "method": "A stack is periodic, with two abrupt interfaces on Si(001), and has no native oxide, interlayer, hydrogen or fixed charge. The insulator has just enough extra anions to take the electrons of the faces' cut bonds. The insulator was melted and quenched between the faces by the learned potential PET-MAD, with every mass set to 25 u, under restraints that keep the channel whole, its back bonds free of anions, the anions apart and the film unpolarised. Then r²SCAN relaxed it for up to about eight steps at one k-point, with the channel's inner planes held, and lined up the two sides by the potentials at their atoms. The insulator's edges are medians over 6 cells of the glass alone, which PET-MAD quenched and r²SCAN relaxed. They are from PBE0 with 1/ε∞ of exact exchange, in one snapshot of PET-MAD's zero-point and 300 K vibrations. The channel's edges are HSE06's at r²SCAN's lattice, with the valence edge raised as spin–orbit coupling raises r²SCAN's. The code is our DFT code, but for the channel's lattice and spin–orbit shift and the glass's ε∞, which are VASP's.", "check_against_measurements": {"summary": "This method failed its check, against internal photoemission from one group on 12 channels and photoemission from seven groups on silicon. Between channels, a change in the insulator's conduction edge over the channel's valence edge was 0.68 eV off (root mean square), where 0.5 was allowed and predicting no change gives 0.70. A change of insulator was 0.69 eV off for electrons, against 0.64, and 0.87 for holes, against 0.92. Without silica, both were about twice as far off as predicting no change. Against internal photoemission, the conduction edges of insulators other than silica lay 0.5 eV too low on silicon, on average, and 0.5 eV too high on germanium. Barriers for holes were 0.7 eV too high on average, and Al₂O₃'s and HfO₂'s on silicon 0.9 to 2.3 eV too high. Nine of the alloy channels weren't compared, SiGe among them. The channel's gap, which the barrier for electrons subtracts, is unchecked, as are the density, the permittivity and the bonds.", "properties": {}}, "caveats": ["The potential feels no long-range field, and it sets where the ions near the interface end up, and so the interface's dipole. Melting eight pairs again in r²SCAN moved their mean barriers by up to 0.7 eV, and the standard errors leave that out.", "A stack has a gap if r²SCAN gives it over 0.3 eV at its one k-point. The others are averaged in, and the mean is unsound if they are the majority.", "By our own rule, a cell is partly crystallised if its cations' strongest Bragg peak is over half a perfect crystal's. Glassy ones have 0.15 to 0.4 of it, and some lie between.", "The hybrid's gaps of these glasses can miss those of real films by about 2 eV either way. Silica's is 9.9 eV against a measured 8.9 (Afanas'ev and Stesmans, 2000)."], "why_null": "On silicon, melts by this potential put the conduction edges of Al₂O₃, AlN and ZrO₂ 0.9 to 1.7 eV below those from internal photoemission, so such melts' barriers are left null where the cations are mostly Al or mostly Zr.", "against_photoemission": "This very pair wasn't compared. In the check's AlLaO₃ on Si, the insulator's conduction edge over the channel's valence edge is within 0.1 eV of one group's measured value, and the barrier for holes is 0.36 eV above what follows from that group's gap of the insulator. This design may miss by another amount.", "this_stack": {"electron_barrier_ev": null, "hole_barrier_ev": null, "r2scan_gap_at_one_k_point_ev": 1.225}, "mean_of_all_stacks": {"electron_barrier_ev": null, "hole_barrier_ev": null, "percent_with_a_gap": 100.0}, "partly_crystallised": false, "strongest_bragg_peak_of_the_cations": 0.167, "mean_atom_of_the_channel_faces": {"bonds_to_insulator_anions": 2.0, "bonds_to_insulator_cations": 0.0, "bonds_along_the_face": 0.0, "share_with_under_four_bonds": 0.0}, "largest_force_left_ev_angstrom": 0.072, "quench_ps": 14.1, "structure_from_learned_potential": {"lattice_angstrom": [[10.88, 0.0, 0.0], [0.0, 10.88, 0.0], [0.0, 0.0, 32.066]], "sites_fractional": [["Si", 0.9763, 0.967, 0.4247], ["Si", 0.2632, 0.2741, 0.4237], ["Si", 0.0268, 0.5053, 0.4209], ["Si", 0.2194, 0.7236, 0.4235], ["Si", 0.5324, 0.0138, 0.4237], ["Si", 0.7252, 0.2347, 0.4282], ["Si", 0.4697, 0.4796, 0.4198], ["Si", 0.7656, 0.7651, 0.428], ["Si", 0.1303, 0.3724, 0.3768], ["Si", 0.3749, 0.1205, 0.3862], ["Si", 0.1157, 0.8659, 0.3809], ["Si", 0.3694, 0.6282, 0.3802], ["Si", 0.6207, 0.3705, 0.3826], ["Si", 0.874, 0.1254, 0.3864], ["Si", 0.6333, 0.8726, 0.3811], ["Si", 0.874, 0.6208, 0.3853], ["Si", 0.9966, 0.2453, 0.3401], ["Si", 0.248, 0.9978, 0.3418], ["Si", 0.9934, 0.7429, 0.3388], ["Si", 0.2517, 0.5019, 0.3368], ["Si", 0.4956, 0.2454, 0.3401], ["Si", 0.7539, 0.003, 0.3398], ["Si", 0.5012, 0.7517, 0.3398], ["Si", 0.7482, 0.4988, 0.3413], ["Si", 0.125, 0.125, 0.2969], ["Si", 0.375, 0.375, 0.2969], ["Si", 0.125, 0.625, 0.2969], ["Si", 0.375, 0.875, 0.2969], ["Si", 0.625, 0.125, 0.2969], ["Si", 0.875, 0.375, 0.2969], ["Si", 0.625, 0.625, 0.2969], ["Si", 0.875, 0.875, 0.2969], ["Si", 0.0, 0.0, 0.2545], ["Si", 0.25, 0.25, 0.2545], ["Si", 0.0, 0.5, 0.2545], ["Si", 0.25, 0.75, 0.2545], ["Si", 0.5, 0.0, 0.2545], ["Si", 0.75, 0.25, 0.2545], ["Si", 0.5, 0.5, 0.2545], ["Si", 0.75, 0.75, 0.2545], ["Si", 0.125, 0.375, 0.2121], ["Si", 0.375, 0.125, 0.2121], ["Si", 0.125, 0.875, 0.2121], ["Si", 0.375, 0.625, 0.2121], ["Si", 0.625, 0.375, 0.2121], ["Si", 0.875, 0.125, 0.2121], ["Si", 0.625, 0.875, 0.2121], ["Si", 0.875, 0.625, 0.2121], ["Si", 0.0, 0.25, 0.1696], ["Si", 0.25, 0.0, 0.1696], ["Si", 0.0, 0.75, 0.1696], ["Si", 0.25, 0.5, 0.1696], ["Si", 0.5, 0.25, 0.1696], ["Si", 0.75, 0.0, 0.1696], ["Si", 0.5, 0.75, 0.1696], ["Si", 0.75, 0.5, 0.1696], ["Si", 0.125, 0.125, 0.1272], ["Si", 0.375, 0.375, 0.1272], ["Si", 0.125, 0.625, 0.1272], ["Si", 0.375, 0.875, 0.1272], ["Si", 0.625, 0.125, 0.1272], ["Si", 0.875, 0.375, 0.1272], ["Si", 0.625, 0.625, 0.1272], ["Si", 0.875, 0.875, 0.1272], ["Si", 0.9996, 0.0035, 0.0849], ["Si", 0.2498, 0.2488, 0.0844], ["Si", 0.9966, 0.5056, 0.084], ["Si", 0.2515, 0.7446, 0.0858], ["Si", 0.5013, 0.0056, 0.0845], ["Si", 0.7491, 0.2469, 0.0847], ["Si", 0.4973, 0.5053, 0.0848], ["Si", 0.7469, 0.7515, 0.0827], ["Si", 0.1265, 0.38, 0.0441], ["Si", 0.378, 0.1276, 0.0408], ["Si", 0.1284, 0.873, 0.0465], ["Si", 0.3736, 0.6269, 0.0399], ["Si", 0.6192, 0.3737, 0.0448], ["Si", 0.8764, 0.128, 0.0405], ["Si", 0.6235, 0.8846, 0.0407], ["Si", 0.872, 0.6281, 0.0381], ["Si", 0.9817, 0.281, 0.0024], ["Si", 0.2662, 0.9788, 0.004], ["Si", 0.9888, 0.7789, 0.0011], ["Si", 0.2649, 0.4795, 0.9987], ["Si", 0.4778, 0.279, 0.9987], ["Si", 0.7752, 0.9823, 0.9976], ["Si", 0.4765, 0.7803, 0.0005], ["Si", 0.7585, 0.4733, 0.0015], ["Al", 0.373, 0.9801, 0.8689], ["O", 0.4918, 0.0753, 0.5436], ["O", 0.3077, 0.8135, 0.6855], ["O", 0.9556, 0.2933, 0.8181], ["O", 0.1328, 0.6041, 0.4381], ["La", 0.3876, 0.2802, 0.8839], ["O", 0.8694, 0.8698, 0.4405], ["O", 0.6659, 0.5013, 0.5287], ["O", 0.5592, 0.5324, 0.7523], ["O", 0.7541, 0.0592, 0.5725], ["O", 0.0672, 0.4212, 0.6961], ["Al", 0.1937, 0.9491, 0.7847], ["Al", 0.0432, 0.5355, 0.7385], ["O", 0.9937, 0.6751, 0.7124], ["O", 0.6017, 0.6351, 0.6756], ["O", 0.0275, 0.1994, 0.5247], ["O", 0.7223, 0.6604, 0.9007], ["O", 0.872, 0.3812, 0.9886], ["Al", 0.5911, 0.1019, 0.7243], ["O", 0.2368, 0.2225, 0.682], ["Al", 0.362, 0.6968, 0.8716], ["O", 0.4881, 0.0927, 0.8639], ["O", 0.804, 0.2537, 0.9149], ["O", 0.3736, 0.4782, 0.6723], ["O", 0.6029, 0.3541, 0.8785], ["O", 0.3599, 0.3856, 0.4392], ["O", 0.1291, 0.4495, 0.5336], ["Al", 0.6654, 0.3249, 0.9272], ["O", 0.1195, 0.7813, 0.5412], ["O", 0.4818, 0.6553, 0.5349], ["Al", 0.1307, 0.1139, 0.495], ["La", 0.3169, 0.5272, 0.5106], ["O", 0.3325, 0.6379, 0.8206], ["O", 0.5303, 0.2521, 0.7245], ["La", 0.9407, 0.1689, 0.5938], ["O", 0.8768, 0.874, 0.9917], ["O", 0.23, 0.0214, 0.5238], ["O", 0.5468, 0.2472, 0.9543], ["O", 0.7196, 0.7651, 0.7379], ["O", 0.0774, 0.0495, 0.8031], ["O", 0.275, 0.9879, 0.7404], ["Al", 0.6245, 0.8597, 0.7739], ["O", 0.9179, 0.7754, 0.8579], ["O", 0.0311, 0.3643, 0.6123], ["O", 0.4374, 0.3548, 0.8171], ["Al", 0.3464, 0.0186, 0.5683], ["Al", 0.0195, 0.476, 0.5732], ["O", 0.1814, 0.2741, 0.8965], ["Al", 0.5826, 0.6729, 0.7273], ["O", 0.6613, 0.2888, 0.5562], ["O", 0.5635, 0.4406, 0.6191], ["O", 0.9968, 0.1825, 0.7313], ["Al", 0.889, 0.1386, 0.6922], ["O", 0.9991, 0.076, 0.9046], ["Al", 0.5171, 0.9326, 0.5179], ["O", 0.4742, 0.586, 0.8922], ["O", 0.2166, 0.5745, 0.7401], ["Al", 0.3929, 0.8942, 0.7214], ["O", 0.4102, 0.3939, 0.5541], ["O", 0.2661, 0.7755, 0.4681], ["Al", 0.1991, 0.6527, 0.7898], ["O", 0.9842, 0.4205, 0.4592], ["Al", 0.031, 0.7691, 0.5858], ["O", 0.8287, 0.5324, 0.8365], ["La", 0.3689, 0.3927, 0.7493], ["La", 0.8304, 0.7202, 0.6646], ["O", 0.6708, 0.7919, 0.8197], ["Al", 0.4603, 0.771, 0.577], ["O", 0.7148, 0.353, 0.7898], ["O", 0.1776, 0.0493, 0.9728], ["O", 0.2645, 0.1121, 0.6031], ["O", 0.4071, 0.6639, 0.6139], ["O", 0.6116, 0.8481, 0.5528], ["Al", 0.5637, 0.4242, 0.5656], ["O", 0.1089, 0.8233, 0.6305], ["Al", 0.9491, 0.408, 0.6572], ["Al", 0.8391, 0.0961, 0.9103], ["O", 0.8615, 0.2729, 0.6622], ["O", 0.5533, 0.7225, 0.9616], ["O", 0.4898, 0.7932, 0.7493], ["Al", 0.8678, 0.6345, 0.8783], ["La", 0.6494, 0.1764, 0.8251], ["O", 0.9021, 0.3998, 0.5409], ["Al", 0.1237, 0.2764, 0.7143], ["O", 0.2128, 0.7162, 0.8925], ["O", 0.3704, 0.88, 0.9848], ["La", 0.6581, 0.8703, 0.8865], ["O", 0.2554, 0.0496, 0.8978], ["Al", 0.6147, 0.1427, 0.5731], ["O", 0.975, 0.0563, 0.6548], ["Al", 0.5398, 0.9813, 0.641], ["La", 0.371, 0.2882, 0.6299], ["La", 0.7044, 0.3888, 0.7121], ["O", 0.6256, 0.1251, 0.4382], ["O", 0.7482, 0.0192, 0.9488], ["O", 0.1988, 0.5295, 0.9571], ["O", 0.6726, 0.8915, 0.635], ["La", 0.1896, 0.995, 0.6621], ["O", 0.9901, 0.5644, 0.9052], ["La", 0.9041, 0.7286, 0.7859], ["Al", 0.6013, 0.6235, 0.4993], ["O", 0.5473, 0.1386, 0.6231], ["Al", 0.8626, 0.4156, 0.7994], ["O", 0.0515, 0.7555, 0.9563], ["O", 0.1733, 0.2913, 0.7664], ["O", 0.6765, 0.476, 0.9546], ["O", 0.8758, 0.82, 0.5893], ["Al", 0.1202, 0.6383, 0.9282], ["O", 0.3693, 0.3771, 0.9826], ["O", 0.6017, 0.0185, 0.7724], ["O", 0.2841, 0.9288, 0.8281], ["O", 0.0204, 0.6116, 0.6003], ["O", 0.5023, 0.9371, 0.4655], ["Al", 0.2257, 0.8587, 0.5128], ["O", 0.0574, 0.0068, 0.4644], ["O", 0.1228, 0.8011, 0.7876], ["La", 0.5825, 0.516, 0.8274], ["O", 0.0541, 0.5726, 0.7949], ["O", 0.7445, 0.1156, 0.7114], ["O", 0.3756, 0.8645, 0.5384], ["Al", 0.029, 0.3516, 0.505], ["Al", 0.4897, 0.5613, 0.645], ["O", 0.4446, 0.8378, 0.8812], ["O", 0.7672, 0.0431, 0.8647], ["O", 0.5073, 0.5432, 0.4638], ["Al", 0.7384, 0.8997, 0.5849], ["Al", 0.0492, 0.1983, 0.7863], ["O", 0.0429, 0.2472, 0.9583], ["O", 0.1927, 0.2395, 0.4672], ["La", 0.2084, 0.6498, 0.6648], ["O", 0.4238, 0.9178, 0.6089], ["O", 0.7019, 0.7122, 0.4701], ["Al", 0.5956, 0.604, 0.9286], ["La", 0.9943, 0.3534, 0.893], ["O", 0.498, 0.9963, 0.6943], ["O", 0.8869, 0.4751, 0.7495], ["Al", 0.1416, 0.136, 0.9283], ["Al", 0.757, 0.3699, 0.5196], ["O", 0.7614, 0.2966, 0.4723], ["La", 0.0923, 0.903, 0.8708], ["O", 0.8329, 0.5152, 0.6622]]}, "structure_after_r2scan": {"lattice_angstrom": [[10.88, 0.0, 0.0], [0.0, 10.88, 0.0], [0.0, 0.0, 32.066]], "sites_fractional": [["Si", 0.9799, 0.9665, 0.4246], ["Si", 0.2617, 0.2778, 0.4229], ["Si", 0.0266, 0.5079, 0.4198], ["Si", 0.2184, 0.725, 0.4236], ["Si", 0.5328, 0.0145, 0.4223], ["Si", 0.7249, 0.2333, 0.4273], ["Si", 0.476, 0.4767, 0.4196], ["Si", 0.7683, 0.7671, 0.4277], ["Si", 0.1305, 0.3756, 0.376], ["Si", 0.3722, 0.1202, 0.3866], ["Si", 0.1165, 0.8657, 0.3802], ["Si", 0.3729, 0.6292, 0.3822], ["Si", 0.6223, 0.3682, 0.3814], ["Si", 0.8763, 0.1257, 0.387], ["Si", 0.635, 0.8737, 0.3806], ["Si", 0.8729, 0.6215, 0.385], ["Si", 0.9972, 0.2458, 0.3398], ["Si", 0.2475, 0.9977, 0.3412], ["Si", 0.9932, 0.7428, 0.3385], ["Si", 0.255, 0.5046, 0.3371], ["Si", 0.4942, 0.2443, 0.3398], ["Si", 0.7558, 0.0039, 0.3395], ["Si", 0.502, 0.7516, 0.3398], ["Si", 0.7484, 0.4989, 0.3406], ["Si", 0.125, 0.125, 0.2969], ["Si", 0.375, 0.375, 0.2969], ["Si", 0.125, 0.625, 0.2969], ["Si", 0.375, 0.875, 0.2969], ["Si", 0.625, 0.125, 0.2969], ["Si", 0.875, 0.375, 0.2969], ["Si", 0.625, 0.625, 0.2969], ["Si", 0.875, 0.875, 0.2969], ["Si", 0.0, 0.0, 0.2545], ["Si", 0.25, 0.25, 0.2545], ["Si", 0.0, 0.5, 0.2545], ["Si", 0.25, 0.75, 0.2545], ["Si", 0.5, 0.0, 0.2545], ["Si", 0.75, 0.25, 0.2545], ["Si", 0.5, 0.5, 0.2545], ["Si", 0.75, 0.75, 0.2545], ["Si", 0.125, 0.375, 0.2121], ["Si", 0.375, 0.125, 0.2121], ["Si", 0.125, 0.875, 0.2121], ["Si", 0.375, 0.625, 0.2121], ["Si", 0.625, 0.375, 0.2121], ["Si", 0.875, 0.125, 0.2121], ["Si", 0.625, 0.875, 0.2121], ["Si", 0.875, 0.625, 0.2121], ["Si", 0.0, 0.25, 0.1696], ["Si", 0.25, 0.0, 0.1696], ["Si", 0.0, 0.75, 0.1696], ["Si", 0.25, 0.5, 0.1696], ["Si", 0.5, 0.25, 0.1696], ["Si", 0.75, 0.0, 0.1696], ["Si", 0.5, 0.75, 0.1696], ["Si", 0.75, 0.5, 0.1696], ["Si", 0.125, 0.125, 0.1272], ["Si", 0.375, 0.375, 0.1272], ["Si", 0.125, 0.625, 0.1272], ["Si", 0.375, 0.875, 0.1272], ["Si", 0.625, 0.125, 0.1272], ["Si", 0.875, 0.375, 0.1272], ["Si", 0.625, 0.625, 0.1272], ["Si", 0.875, 0.875, 0.1272], ["Si", 0.9998, 0.0032, 0.0849], ["Si", 0.2502, 0.2494, 0.0843], ["Si", 0.9981, 0.5034, 0.084], ["Si", 0.2508, 0.7454, 0.0852], ["Si", 0.5034, 0.0041, 0.0849], ["Si", 0.7493, 0.2469, 0.0848], ["Si", 0.4955, 0.5065, 0.0847], ["Si", 0.7469, 0.7515, 0.0833], ["Si", 0.1259, 0.3783, 0.0426], ["Si", 0.382, 0.1288, 0.0419], ["Si", 0.1286, 0.8752, 0.0458], ["Si", 0.372, 0.6269, 0.0384], ["Si", 0.6194, 0.3753, 0.0457], ["Si", 0.8757, 0.127, 0.0402], ["Si", 0.6246, 0.8829, 0.0405], ["Si", 0.8725, 0.6284, 0.0395], ["Si", 0.9797, 0.2789, 0.0013], ["Si", 0.2696, 0.9836, 0.0049], ["Si", 0.9883, 0.7763, 0.0022], ["Si", 0.2642, 0.4777, 0.9968], ["Si", 0.4814, 0.2797, 0.9995], ["Si", 0.7763, 0.9797, 0.9975], ["Si", 0.4766, 0.7819, 0.9997], ["Si", 0.7592, 0.4748, 0.0028], ["Al", 0.3619, 0.9915, 0.8691], ["O", 0.5043, 0.0714, 0.5399], ["O", 0.3085, 0.8231, 0.6786], ["O", 0.9539, 0.3, 0.8155], ["O", 0.1291, 0.6082, 0.4372], ["La", 0.3847, 0.3175, 0.8877], ["O", 0.8723, 0.871, 0.4414], ["O", 0.6759, 0.5, 0.5317], ["O", 0.5581, 0.5499, 0.7532], ["O", 0.7605, 0.0451, 0.5664], ["O", 0.0697, 0.4358, 0.6939], ["Al", 0.1932, 0.961, 0.7815], ["Al", 0.0419, 0.5439, 0.738], ["O", 0.9907, 0.6877, 0.7158], ["O", 0.6049, 0.6389, 0.6767], ["O", 0.0313, 0.1983, 0.5242], ["O", 0.7133, 0.6531, 0.8968], ["O", 0.869, 0.3797, 0.9886], ["Al", 0.5915, 0.1131, 0.72], ["O", 0.2327, 0.2258, 0.6796], ["Al", 0.357, 0.7026, 0.8711], ["O", 0.4615, 0.1198, 0.8685], ["O", 0.8041, 0.2562, 0.9142], ["O", 0.3809, 0.4828, 0.6731], ["O", 0.605, 0.3691, 0.8805], ["O", 0.3645, 0.3829, 0.4393], ["O", 0.1473, 0.439, 0.5319], ["Al", 0.6688, 0.33, 0.9281], ["O", 0.12, 0.8228, 0.5459], ["O", 0.4831, 0.6482, 0.5328], ["Al", 0.1362, 0.1142, 0.4947], ["La", 0.3464, 0.4903, 0.5141], ["O", 0.3315, 0.6448, 0.8197], ["O", 0.5286, 0.2638, 0.7146], ["La", 0.9229, 0.1857, 0.5885], ["O", 0.8794, 0.8732, 0.9901], ["O", 0.248, 0.0327, 0.5213], ["O", 0.5515, 0.2508, 0.955], ["O", 0.7163, 0.7831, 0.738], ["O", 0.0733, 0.0585, 0.7987], ["O", 0.2648, 0.991, 0.7344], ["Al", 0.6155, 0.8766, 0.7728], ["O", 0.906, 0.777, 0.8578], ["O", 0.0259, 0.3697, 0.611], ["O", 0.4409, 0.3666, 0.8173], ["Al", 0.3606, 0.0185, 0.5666], ["Al", 0.0362, 0.4751, 0.5701], ["O", 0.1841, 0.2583, 0.8949], ["Al", 0.5816, 0.6888, 0.727], ["O", 0.6942, 0.2845, 0.559], ["O", 0.5878, 0.4423, 0.6253], ["O", 0.9956, 0.1941, 0.7278], ["Al", 0.8841, 0.1545, 0.6891], ["O", 0.9892, 0.0728, 0.9035], ["Al", 0.5229, 0.9259, 0.5149], ["O", 0.4645, 0.5876, 0.8928], ["O", 0.218, 0.5864, 0.739], ["Al", 0.3886, 0.9045, 0.7158], ["O", 0.4421, 0.3722, 0.5615], ["O", 0.2589, 0.7841, 0.4675], ["Al", 0.1978, 0.6631, 0.7892], ["O", 0.9852, 0.4232, 0.4585], ["Al", 0.0324, 0.7702, 0.5861], ["O", 0.8253, 0.5394, 0.8323], ["La", 0.3689, 0.4116, 0.7503], ["La", 0.8422, 0.745, 0.6643], ["O", 0.6541, 0.8015, 0.8184], ["Al", 0.4654, 0.7669, 0.5742], ["O", 0.7066, 0.3576, 0.789], ["O", 0.1877, 0.0674, 0.9753], ["O", 0.2871, 0.1067, 0.6048], ["O", 0.4146, 0.6595, 0.6117], ["O", 0.6161, 0.8365, 0.5493], ["Al", 0.5936, 0.4151, 0.5721], ["O", 0.0772, 0.8207, 0.637], ["Al", 0.9497, 0.4232, 0.6554], ["Al", 0.83, 0.097, 0.9093], ["O", 0.8523, 0.2966, 0.6646], ["O", 0.5523, 0.7278, 0.9595], ["O", 0.4846, 0.8091, 0.7459], ["Al", 0.8633, 0.6323, 0.8765], ["La", 0.6255, 0.1898, 0.8258], ["O", 0.9177, 0.4046, 0.5376], ["Al", 0.1229, 0.2879, 0.7112], ["O", 0.2053, 0.7139, 0.8904], ["O", 0.3706, 0.8827, 0.9848], ["La", 0.6515, 0.8696, 0.8865], ["O", 0.2317, 0.0169, 0.8999], ["Al", 0.627, 0.1367, 0.5686], ["O", 0.9688, 0.0792, 0.6494], ["Al", 0.5509, 0.9791, 0.6382], ["La", 0.3971, 0.2748, 0.6377], ["La", 0.6994, 0.4168, 0.7052], ["O", 0.6252, 0.1245, 0.4387], ["O", 0.7455, 0.0174, 0.9488], ["O", 0.2026, 0.5203, 0.9528], ["O", 0.6831, 0.8894, 0.6323], ["La", 0.178, 0.0029, 0.6586], ["O", 0.9857, 0.5596, 0.9029], ["La", 0.8987, 0.7323, 0.7846], ["Al", 0.6092, 0.6193, 0.4996], ["O", 0.5679, 0.1337, 0.6195], ["Al", 0.8554, 0.4171, 0.7964], ["O", 0.0516, 0.7411, 0.9587], ["O", 0.1714, 0.3044, 0.7634], ["O", 0.6763, 0.4812, 0.9562], ["O", 0.8724, 0.798, 0.5872], ["Al", 0.1167, 0.6329, 0.9266], ["O", 0.3717, 0.3757, 0.982], ["O", 0.5924, 0.0367, 0.7701], ["O", 0.2904, 0.9541, 0.8231], ["O", 0.0605, 0.612, 0.5951], ["O", 0.5026, 0.9324, 0.4629], ["Al", 0.2302, 0.8684, 0.512], ["O", 0.0641, 0.0073, 0.4639], ["O", 0.1229, 0.8119, 0.7891], ["La", 0.5875, 0.5313, 0.8274], ["O", 0.0551, 0.5803, 0.7938], ["O", 0.7446, 0.1079, 0.707], ["O", 0.3806, 0.8628, 0.5364], ["Al", 0.0465, 0.3473, 0.5009], ["Al", 0.496, 0.564, 0.6451], ["O", 0.4367, 0.8466, 0.8795], ["O", 0.7468, 0.0502, 0.8649], ["O", 0.5245, 0.5274, 0.4644], ["Al", 0.7428, 0.8882, 0.5807], ["Al", 0.0474, 0.208, 0.7827], ["O", 0.0381, 0.2454, 0.9565], ["O", 0.1865, 0.2498, 0.4674], ["La", 0.2105, 0.6531, 0.6629], ["O", 0.4404, 0.9131, 0.6053], ["O", 0.7055, 0.7106, 0.4696], ["Al", 0.591, 0.6033, 0.9283], ["La", 0.9963, 0.3461, 0.8908], ["O", 0.4967, 0.0066, 0.69], ["O", 0.8849, 0.4806, 0.7473], ["Al", 0.1353, 0.1262, 0.9279], ["Al", 0.7717, 0.3749, 0.5175], ["O", 0.7599, 0.2972, 0.4715], ["La", 0.0861, 0.9039, 0.8656], ["O", 0.8434, 0.5398, 0.6581]]}, "definitions": "The barrier for holes is the channel's valence edge less the insulator's, and that for electrons is the insulator's conduction edge less the channel's. By our own rule, the glass's valence edge passes over one filled level for every 20 anions, which in oxides usually puts it 0.2 to 0.7 eV under the highest, and with nitrogen can put it further. Its conduction edge passes over up to as many empty levels that are spread over fewer than ten atoms.", "run_times": ["r²SCAN and HSE06 on the channel's crystal in our DFT code (8 atoms): 26 s on 16 vCPUs (Intel Xeon).", "melt, quench and vibrations of the glass with PET-MAD, 6 runs (110 atoms): 1,191 to 2,491 s each on 4 vCPUs (AMD EPYC, Intel Xeon).", "r²SCAN relaxation of the glass in our DFT code, 6 runs (110 atoms): 117 to 290 s each on 16 vCPUs (AMD EPYC).", "levels of the glass in our DFT code, once with HSE06 and twice with dielectric-dependent PBE0, 6 runs (110 atoms): 220 to 383 s each on 16 vCPUs (AMD EPYC, Intel Xeon).", "melt and quench of the insulator on the channel with PET-MAD, 10 runs (229 atoms): 873 to 1,514 s each on 16 vCPUs (AMD EPYC, Intel Xeon).", "r²SCAN relaxation of the stack in our DFT code, 10 runs (229 atoms): 102 to 176 s each on 16 vCPUs (AMD EPYC, Intel Xeon)."]}